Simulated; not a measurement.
{"formula": "HgTe", "space_group": "F-43m", "property": "the elastic constants, and the bulk, shear and Young's moduli", "method": {"name": "small strains, starting from the crystal as relaxed in revPBE+D3", "program": "our DFT code", "run_in": "revPBE+D3", "as_run": ["Our DFT code strained the relaxed crystal, in revPBE+D3."], "in_general": "The cell is strained slightly along each independent direction, its atoms are relaxed, and the elastic constants are read from the stresses, in the ground state's own method and magnetic order. The moduli are Hill's means for a dense polycrystal at 0 K. They say how a perfect crystal gives at first, and nothing of when it yields or breaks. Our DFT code, VASP or ABINIT gives the forces and stresses, and our own scripts fit the constants to them. Outside our DFT code they also relax the atoms, and they correct VASP's stress for its cutoff."}, "notes": ["Our DFT code strained the relaxed crystal, in revPBE+D3."], "values": {"bulk_modulus_in_GPa": 41, "shear_modulus_in_GPa": 11, "Young's_modulus_in_GPa": 31}, "structure": {"cell": {"a": 6.515}, "sites": [["Hg", "4a", 0, 0, 0], ["Te", "4c", 0.25, 0.25, 0.25]], "relaxed_in": "revPBE+D3", "starting_structure": "a measured one from the Crystallography Open Database"}, "notes_on_the_results": {"notes": ["Elastic constants in GPa (atoms relaxed under strains of about 2%): C₁₁ = 48.5, C₁₂ = 36.9, C₄₄ = 17.3.", "A polycrystal, by Hill's mean: bulk modulus 40.8 GPa, shear modulus 11.2 GPa, Young's modulus 30.7 GPa, Poisson's ratio 0.37."]}, "run_times": {"this_calculation": ["Our DFT code, revPBE+D3 relaxation in a fixed cell for the elastic constants, 2 runs (2 atoms, 18×18×18 k-mesh, 3 steps): 35 to 72 s each on 16 vCPUs (Intel Xeon)."]}}